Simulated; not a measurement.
{"formula": "TmZn12", "space_group": "I4/mmm", "property": "phonon-limited electrical resistivity", "method": {"name": "Harmonic phonons and their coupling to the electrons by linear response in r²SCAN, without spin–orbit coupling, and then the Boltzmann equation, whose result our own script scales to the converged plasma energy", "program": "our DFT code", "known_error": "In our tests it gave 0.35 to 1.6 times the measured resistivities of 37 compounds, and typically 0.85 times, but no crystal in those tests has 4f moments."}, "notes": ["The mesh of phonons stands for a supercell 15 Å wide. The electrons' smearing of 0.4 eV, with which the phonons were calculated, can hide a weak charge-density wave. For the sums over the Fermi surface, the phonons and their coupling were interpolated onto a much denser mesh.", "The resistivity that is given without an axis is the inverse of the conductivity's mean over directions, the mean free path is a mean too, and the plasma energy a root mean square.", "The 4f moments of Tm, which would scatter the carriers too, are left out.", "In our tests on 20 superconductors, λ in r²SCAN was typically 1.5 times the value inferred from experiment.", "The remaining notes are on the crystal's structure and ground state.", "Tm is calculated as trivalent, with its 4f electrons held in the core, so their moment and levels are left out. Its PAW file is pslibrary's, regenerated with an added f projector that was set by agreement with VASP."], "caution": "Some of these results are doubtful; see the notes after them.", "values": {"resistivity_300K_microohm_cm": 10, "resistivity_by_axis_300K_microohm_cm": {"a": 13, "c": 7.1}, "resistivity_rise_300K_percent_per_K": 0.35, "resistivity_77K_microohm_cm": 1.9, "resistivity_of_8nm_wire_along_best_of_three_axes_300K_microohm_cm": 15, "current_weighted_mean_free_path_300K_nm": 16, "drude_lifetime_300K_fs": 14, "electronic_thermal_conductivity_by_wiedemann_franz_300K_W_per_m_K": 73, "plasma_energy_eV": 6.0, "plasma_energy_by_axis_eV": {"a": 5.2, "c": 7.3}, "root_mean_square_fermi_speed_1e6_m_per_s": 1.09, "states_of_both_spins_at_fermi_level_per_eV_per_atom": 0.17, "electron_phonon_coupling_lambda": 0.29, "transport_electron_phonon_coupling": 0.3, "phonon_energy_below_which_half_of_the_transport_coupling_lies_meV": 11, "phonon_energy_below_which_half_of_the_resistivity_at_77K_lies_meV": 10}, "structure": {"cell": {"a": 8.716, "c": 5.112}, "sites": [["Tm", "2a", 0, 0, 0], ["Zn", "8f", 0.25, 0.25, 0.25], ["Zn", "8i", 0.3538, 0, 0], ["Zn", "8j", 0.2835, 0.5, 0]], "relaxed_in": "r²SCAN", "starting_structure": "a calculated one from the Materials Project"}, "ground_state": {"method": "r²SCAN", "program": "our DFT code", "energy_above_hull_meV_per_atom": 0, "magnetic_order_without_4f_moments": "none"}, "notes_on_the_results": {"notes": ["In μΩ cm, the resistivity is 1207 times the transport coupling, λ_tr, over the square of the plasma energy in eV, times 0.97 for how fully 300 K excites the phonons, and times 1.00 for the rest: the current favours the states that scatter least, and the bands change within kT of the Fermi level. The rise with temperature and the value at 77 K are by Ziman's formula, which at 77 K lay 10 to 80% above the full Boltzmann equation in our tests.", "The wire is a square one along c, the best of three directions at right angles, whose walls scatter every electron diffusely. Wires in other directions may differ: in our two tests on cubic metals, they gave up to 7% more in NiAl, and about twice as much in ReO₃.", "The mean free path isn't scaled to the converged plasma energy, and its convergence with the mesh for the Fermi surface wasn't checked. With an eighth of the points on the mesh for the Fermi surface, the resistivity comes out within 1%, and the wire's differs by under 1%. The full mesh's density of states is within 3% of the converged one. The phonons' own mesh wasn't refined. The phonons were calculated directly at none of the wavevectors that would double the primitive cell, so an instability there could be missed."]}, "run_times": {"this_property": ["Our DFT code, r²SCAN single point, 2 runs (13 atoms): 8 s (45 k-points) and 36 s (500 k-points) on 4 vCPUs (Intel Xeon).", "Our DFT code, r²SCAN relaxation, 2 runs (13 atoms, 5 steps): 11 s (180 k-points) and 19 s (500 k-points) on 16 vCPUs (Intel Xeon).", "Our DFT code, r²SCAN DFPT electron–phonon coupling with its ground state, Boltzmann resistivity and Eliashberg equations (13 atoms, 6×6×6 k-mesh, 3×3×3 q-mesh, 16×16×16 fine k- and q-mesh): 39 min on 60 vCPUs (Intel Xeon).", "Together these used 40 vCPU-hours."]}}